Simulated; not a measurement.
{"formula": "Al7BN8", "space_group": "Cm", "property": "a dopant's or impurity's charge states, levels and formation energy", "of": {"defect": "Mo on Al's site", "site": ["Al", "4b", 0.3422, 0.2447, 0.1726]}, "series": ["Guests on Al's site in Al7BN8 (Cm)", "Mo on Al's site in different crystals"], "results": {"r²SCAN": {"method": {"name": "r²SCAN supercell at one k-point, searched from several starting structures in PBEsol, corrected for its size, and set against HSE06's band edges, with the energies of the states that are stable or nearly so from a larger supercell of 240 atoms", "program": "VASP 6.6.1 for the supercells and the alignment of the band edges, and our DFT code for the host's permittivities, gap in HSE06 and competing phases, with our own scripts for the search, the relaxations and the size correction", "known_error": "As it's run here, against 33 measured levels of 4d and 5d metals on a site (21 in Si or Ge), this method was 0.18 eV off on average, or 14% of the gap (35% at worst), and mostly too high, where guessing mid-gap is 26% off. Any that it didn't find in the gap (5) count as at its edge. That passed our mark. The tests of the method as it's run here weren't blind: the calculation, and our rules for which values count, were refined after results on those cases had been seen, though nothing was fitted to them. Formation energies were checked only for 8 interstitial 3d metals in Si, and were 0.43 eV (16%) from measured ones on average, and mostly too low.", "formation_energies": "They are VASP's, all lowered by 0.07 eV, which is our DFT code's difference from it on single points at a charge of +1, each with its own elements. That is because VASP's PAW files here are lighter."}, "values": {"stable_charges": [3, 2, 1, 0, -1, -2], "transition_levels": [{"charges": "+3/+2", "above_valence_band_eV": 1.77, "below_conduction_band_eV": 3.31}, {"charges": "+2/+1", "above_valence_band_eV": 2.27, "below_conduction_band_eV": 2.81}, {"charges": "+1/0", "above_valence_band_eV": 3.43, "below_conduction_band_eV": 1.65}, {"charges": "0/-1", "above_valence_band_eV": 3.94, "below_conduction_band_eV": 1.15}, {"charges": "-1/-2", "above_valence_band_eV": 4.21, "below_conduction_band_eV": 0.88}], "formation_energy_with_fermi_level_at_valence_band_top_eV": {"+3": -4.49, "+2": -2.72, "+1": -0.44, "0": 2.99, "-1": 6.93, "-2": 11.14, "-3": 16.22}, "formation_energy_with_fermi_level_in_mid_gap_eV": 2.1, "growth_for_these_energies": {"favours_the_defect": "most", "chemical_potentials_from_elements_at_0_K_eV": {"Mo": 0.0, "Al": -2.15}, "in_equilibrium_with": ["the phases into which the crystal would decompose, in its place", "elemental Mo", "solid Mo₅N₆ (structure from our own calculations)", "solid AlN from the Materials Project"]}, "unpaired_electrons": {"+3": 0, "+2": 1, "+1": 2, "0": null, "-1": null, "-2": 3}, "further_charges_may_be_stable": true}, "bader_charges": {"method": "Bader's partition of r²SCAN's density in our DFT code, on VASP's structures and spins, in units of e. They are usually much smaller than formal charges.", "by_the_cell's_charge": {"+3": {"guest": 2.31, "atom_that_it_replaces": 2.5, "nearest_neighbours": [{"element": "N", "count": 4, "mean_charge": -1.87, "in_the_perfect_crystal": -2.45}]}, "+2": {"guest": 2.07, "atom_that_it_replaces": 2.5, "nearest_neighbours": [{"element": "N", "count": 4, "mean_charge": -1.99, "in_the_perfect_crystal": -2.45}]}, "+1": {"guest": 1.81, "atom_that_it_replaces": 2.5, "nearest_neighbours": [{"element": "N", "count": 4, "mean_charge": -2.11, "in_the_perfect_crystal": -2.45}]}, "0": {"guest": 1.45, "atom_that_it_replaces": 2.5, "nearest_neighbours": [{"element": "N", "count": 4, "mean_charge": -2.2, "in_the_perfect_crystal": -2.45}]}, "−1": {"guest": 1.05, "atom_that_it_replaces": 2.5, "nearest_neighbours": [{"element": "N", "count": 4, "mean_charge": -2.27, "in_the_perfect_crystal": -2.45}]}, "−2": {"guest": 0.62, "atom_that_it_replaces": 2.5, "nearest_neighbours": [{"element": "N", "count": 4, "mean_charge": -2.33, "in_the_perfect_crystal": -2.45}]}}}, "second_code": {"method": "Our DFT code repeated the stable states in r²SCAN as single points on VASP's structures and spins, with its own PAW files and its own energies of the elements. It then searched each for a lower electronic state, with the spin free and the atoms held. The structures, the band edges, any change in a larger supercell and any hydrogen-like estimate are taken from the first calculation, so those aren't checked.", "levels_above_valence_band": {"(+3/+2)": {"VASP_eV": 1.77, "dft_eV": 1.77, "difference_as_percent_of_the_gap": -0.1}, "(+2/+1)": {"VASP_eV": 2.27, "dft_eV": 2.27, "difference_as_percent_of_the_gap": -0.1}, "(+1/0)": {"VASP_eV": 3.43, "dft_eV": 3.44, "difference_as_percent_of_the_gap": 0.2}, "(0/−1)": {"VASP_eV": 3.94, "dft_eV": 3.93, "difference_as_percent_of_the_gap": -0.1}, "(−1/−2)": {"VASP_eV": 4.21, "dft_eV": 4.15, "difference_as_percent_of_the_gap": -1.1}}, "formation_energy_from_the_elements_in_mid_gap": {"VASP_eV": 4.32, "dft_eV": 4.25, "difference_as_percent": -1.5}, "search_by_charge": {"+3": "It found no state more than 0.05 eV lower.", "+2": "It found no state more than 0.05 eV lower.", "+1": "It found no state more than 0.05 eV lower.", "0": "It found no state more than 0.05 eV lower.", "−1": "It found no state more than 0.05 eV lower.", "−2": "It found no state more than 0.05 eV lower."}}, "g0w0": {"method": "Our DFT code ran G₀W₀ from r²SCAN, without spin–orbit coupling, on the host's own cell, with a k-mesh of 3×3×3, and on the defect's closed shells, with the supercell's 96 sites and one k-point. A closed shell's quasiparticle gives the level with the atoms held, and our own code corrects that for the cell's size, taking its charge as a point. VASP's energy of the relaxation that follows is added where an electron leaves, and subtracted where one arrives. A level that takes several electrons at once is the mean of its steps. These levels weren't converged in the cell's size or checked against measurements, and a d or f level can depend strongly on the functional from which G₀W₀ starts.", "host's_gap_eV": 5.84, "levels": {"(+3/+2)": {"r²SCAN's_level_as_percent_of_HSE06's_gap": 35, "G₀W₀'s_level_above_its_valence_band_eV": 1.91, "as_percent_of_its_gap": 33, "steps": [{"from_charge": 3, "to_charge": 2, "G₀W₀'s_level_with_the_atoms_held_eV": 2.6, "r²SCAN's_relaxation_energy_eV": 0.71, "change_in_a_larger_supercell_eV": 0.02}]}}}}, "HSE06": {"method": {"name": "HSE06 supercell at one k-point, with the atoms relaxed from where r²SCAN left them after a search in PBEsol, and also from where the other hybrid did, and corrected for its size, with r²SCAN's changes of energy in a larger supercell of 240 atoms", "program": "Our DFT code, after the semilocal runs in VASP 6.6.1, with our own scripts for the search, the relaxations and the size correction", "known_error": "As it's run here, against 33 measured levels of 4d and 5d metals on a site (21 in Si or Ge), this method was 0.12 eV off on average, or 10% of the gap (32% at worst), and mostly too high, where guessing mid-gap is 26% off. Any that it didn't find in the gap (6) count as at its edge. That passed our mark. The tests of the method as it's run here weren't blind: the calculation, and our rules for which values count, were refined after results on those cases had been seen, though nothing was fitted to them."}, "values": {"host_band_gap_eV": 5.04, "stable_charges": [3, 2, 1, 0, -1, -2, -3], "further_charges_may_be_stable": true, "transition_levels": [{"charges": "+3/+2", "above_valence_band_eV": 1.51, "below_conduction_band_eV": 3.54}, {"charges": "+2/+1", "above_valence_band_eV": 2.12, "below_conduction_band_eV": 2.92}, {"charges": "+1/0", "above_valence_band_eV": 3.25, "below_conduction_band_eV": 1.79}, {"charges": "0/-1", "above_valence_band_eV": 3.86, "below_conduction_band_eV": 1.19}, {"charges": "-1/-2", "above_valence_band_eV": 4.03, "below_conduction_band_eV": 1.01}, {"charges": "-2/-3", "above_valence_band_eV": 4.99, "below_conduction_band_eV": 0.05}], "capture_of_a_carrier": {"charge_before": 2, "captures": "electron", "zero_phonon_line_eV": 2.92, "relaxation_energy_eV": 0.79, "mean_phonon_energy_meV": 93, "huang_rhys_factor": null, "classical_barrier_to_nonradiative_capture_eV": 1.43, "emission_peak_if_radiative_eV": 2.13, "emission_width_at_300_K_eV": 0.66}}}, "DD-RSH-CAM": {"method": {"name": "DD-RSH-CAM supercell at one k-point, with the atoms relaxed from where r²SCAN left them after a search in PBEsol, and corrected for its size, with r²SCAN's changes of energy in a larger supercell of 240 atoms", "program": "Our DFT code, after the semilocal runs in VASP 6.6.1, with our own scripts for the search, the relaxations and the size correction", "known_error": "As it's run here, against 31 measured levels of 4d and 5d metals on a site (21 in Si or Ge), this method was 0.17 eV off on average, or 13% of the gap (32% at worst), and mostly too high, where guessing mid-gap is 25% off. Any that it didn't find in the gap (6) count as at its edge. That passed our mark. It gave no value for 2 more. The tests of the method as it's run here weren't blind: the calculation, and our rules for which values count, were refined after results on those cases had been seen, though nothing was fitted to them."}, "values": {"host_band_gap_eV": 5.89, "stable_charges": [3, 2, 1, 0, -1, -2, -3], "further_charges_may_be_stable": true, "transition_levels": [{"charges": "+3/+2", "above_valence_band_eV": 1.98, "below_conduction_band_eV": 3.92}, {"charges": "+2/+1", "above_valence_band_eV": 2.62, "below_conduction_band_eV": 3.27}, {"charges": "+1/0", "above_valence_band_eV": 3.88, "below_conduction_band_eV": 2.02}, {"charges": "0/-1", "above_valence_band_eV": 4.25, "below_conduction_band_eV": 1.64}, {"charges": "-1/-2", "above_valence_band_eV": 4.61, "below_conduction_band_eV": 1.28}, {"charges": "-2/-3", "above_valence_band_eV": 5.71, "below_conduction_band_eV": 0.19}], "capture_of_a_carrier": {"charge_before": 2, "captures": "electron", "zero_phonon_line_eV": 3.27, "relaxation_energy_eV": 0.71, "mean_phonon_energy_meV": 104, "huang_rhys_factor": null, "classical_barrier_to_nonradiative_capture_eV": 2.3, "emission_peak_if_radiative_eV": 2.56, "emission_width_at_300_K_eV": 0.65}}}}, "formation_energy_from_the_elements_in_mid_gap": {"about": "The guest comes from its element at 0 K, and any atom that it replaces returns to its own, so no compound limits their chemical potentials. The Fermi level is in the middle of HSE06's gap, and each method has its own lowest charge there. The elements have r²SCAN's structures and magnetic orders in each method, but for weak moments and moves worth under 0.05 eV, and any change that r²SCAN found in a larger supercell is added in each. Unless it's noted otherwise, the r²SCAN and rev-vdW-DF2 values are VASP's, shifted by our DFT code's difference from it on single points in r²SCAN. The HSE06 value comes from the same code and supercells as its levels, with no dispersion forces. The rev-vdW-DF2 value comes from single points in VASP on r²SCAN's structures and spins, at each charge within 0.5 eV of the lowest in r²SCAN. HSE06's and rev-vdW-DF2's formation energies haven't been checked against measurements. HSE06's value rests on elemental Mo, and a hybrid is poorly suited to a metal with partly filled d bands.", "r²SCAN": {"program": "VASP, shifted towards our DFT code", "charge": 1, "energy_eV": 4.25}, "HSE06": {"program": "our DFT code", "charge": 1, "energy_eV": 4.19, "by_charge_with_fermi_level_at_valence_band_top_eV": {"+3": -1.97, "+2": -0.46, "+1": 1.67, "0": 4.92, "−1": 8.78, "−2": 12.81, "−3": 17.8}}, "rev-vdW-DF2": {"program": "VASP, shifted towards our DFT code", "charge": 1, "energy_eV": 4.52}, "agreement": {"on_the_sign": "they agree", "spread_eV": 0.33, "spread_as_percent_of_the_mean_size": 8}}, "explaining_quantities": {"about": "These are for the first supercell, and the charges that came out stable, except those whose energy is only an estimate. Each functional relaxes from the last one's structure, and stops once it's predicted to gain under 8 meV more (16 in r²SCAN, after its first step), so distances may be a few hundredths of an Å off its own minimum, or still the last one's. One k-point can split bonds that should be equal, by as much as 6% for a soft centre in a narrow gap, and so a splitting of that size doesn't show a real distortion. A guest's move off its site may be false too. Orbitals are Kohn–Sham ones at the supercell's one k-point, which misses the band edges, and count from that functional's own valence-band top with no correction for the cell's charge, so they aren't transition levels. The nearest atoms needn't all be bonded.", "host_band_edges_on_r²SCAN's_structure_with_the_mean_potentials_aligned": {"r²SCAN": {"valence_band_top_eV": 0.0, "conduction_band_bottom_eV": 4.35}, "HSE06": {"valence_band_top_eV": -0.65, "conduction_band_bottom_eV": 4.43}}, "host_static_permittivity_in_r²SCAN_principal_values": [8.9, 9.5, 9.6], "r²SCAN": {"moments_and_shares": "within VASP's atomic spheres", "nearest_atoms_of_the_replaced_atom_Å": {"N": [1.85, 1.88, 1.93, 1.93]}, "by_charge": {"+3": {"nearest_atoms_Å": {"N": [1.8, 1.81, 1.91, 1.93]}, "guest_off_its_site_Å": 0.14, "largest_move_of_a_host_atom_Å": 0.47, "the_cell's_moment_μB": 0, "highest_filled_orbital": {"eV": -0.31, "percent_on_the_guest": 0}, "lowest_empty_orbital": {"eV": 2.12, "percent_on_the_guest": 73}}, "+2": {"nearest_atoms_Å": {"N": [1.81, 1.92, 1.99, 2.0]}, "guest_off_its_site_Å": 0.14, "largest_move_of_a_host_atom_Å": 0.55, "the_cell's_moment_μB": 1, "moment_on_the_guest_μB": 0.79, "highest_filled_orbital": {"eV": 1.48, "percent_on_the_guest": 71}, "lowest_empty_orbital": {"eV": 2.22, "percent_on_the_guest": 73}}, "+1": {"nearest_atoms_Å": {"N": [1.95, 2.02, 2.03, 2.06]}, "guest_off_its_site_Å": 0.17, "largest_move_of_a_host_atom_Å": 0.15, "the_cell's_moment_μB": 2, "moment_on_the_guest_μB": 1.57, "highest_filled_orbital": {"eV": 1.58, "percent_on_the_guest": 73}, "lowest_empty_orbital": {"eV": 3.21, "percent_on_the_guest": 79}}, "0": {"is_settled": false, "nearest_atoms_Å": {"N": [1.99, 2.04, 2.07, 2.1]}, "guest_off_its_site_Å": 0.22, "largest_move_of_a_host_atom_Å": 0.21, "the_cell's_moment_μB": 1, "moment_on_the_guest_μB": 0.94, "highest_filled_orbital": {"eV": 2.66, "percent_on_the_guest": 73}, "lowest_empty_orbital": {"eV": 3.7, "percent_on_the_guest": 67}}, "-1": {"is_settled": false, "nearest_atoms_Å": {"N": [2.05, 2.08, 2.12, 2.15]}, "guest_off_its_site_Å": 0.29, "largest_move_of_a_host_atom_Å": 0.29, "the_cell's_moment_μB": 2, "moment_on_the_guest_μB": 1.39, "highest_filled_orbital": {"eV": 2.66, "percent_on_the_guest": 66}, "lowest_empty_orbital": {"eV": 3.62, "percent_on_the_guest": 76}}, "-2": {"nearest_atoms_Å": {"N": [2.11, 2.15, 2.18, 2.18]}, "guest_off_its_site_Å": 0.31, "largest_move_of_a_host_atom_Å": 0.64, "the_cell's_moment_μB": 3, "moment_on_the_guest_μB": 2.2, "highest_filled_orbital": {"eV": 2.56, "percent_on_the_guest": 71}, "lowest_empty_orbital": {"eV": 4.17, "percent_on_the_guest": 69}}}}, "HSE06": {"moments_and_shares": "Hirshfeld's and Voronoi's, in our DFT code", "nearest_atoms_of_the_replaced_atom_Å": {"N": [1.85, 1.88, 1.93, 1.93]}, "by_charge": {"+3": {"nearest_atoms_Å": {"N": [1.79, 1.79, 1.9, 1.9]}, "guest_off_its_site_Å": 0.14, "largest_move_of_a_host_atom_Å": 0.48, "the_cell's_moment_μB": 0, "highest_filled_orbital": {"eV": -0.33, "percent_on_the_guest": 0}, "lowest_empty_orbital": {"eV": 3.14, "percent_on_the_guest": 54}}, "+2": {"nearest_atoms_Å": {"N": [1.8, 1.9, 1.98, 1.98]}, "guest_off_its_site_Å": 0.14, "largest_move_of_a_host_atom_Å": 0.57, "the_cell's_moment_μB": 1, "moment_on_the_guest_μB": 0.73, "highest_filled_orbital": {"eV": 1.36, "percent_on_the_guest": 52}, "lowest_empty_orbital": {"eV": 3.33, "percent_on_the_guest": 53}}, "+1": {"nearest_atoms_Å": {"N": [1.92, 2.0, 2.01, 2.04]}, "guest_off_its_site_Å": 0.18, "largest_move_of_a_host_atom_Å": 0.13, "the_cell's_moment_μB": 2, "moment_on_the_guest_μB": 1.48, "highest_filled_orbital": {"eV": 1.49, "percent_on_the_guest": 54}, "lowest_empty_orbital": {"eV": 4.15, "percent_on_the_guest": 52}}, "0": {"nearest_atoms_Å": {"N": [1.99, 2.03, 2.06, 2.1]}, "guest_off_its_site_Å": 0.22, "largest_move_of_a_host_atom_Å": 0.21, "the_cell's_moment_μB": 1, "moment_on_the_guest_μB": 0.83, "highest_filled_orbital": {"eV": 2.72, "percent_on_the_guest": 54}, "lowest_empty_orbital": {"eV": 4.59, "percent_on_the_guest": 36}}, "-1": {"nearest_atoms_Å": {"N": [2.03, 2.07, 2.11, 2.13]}, "guest_off_its_site_Å": 0.29, "largest_move_of_a_host_atom_Å": 0.28, "the_cell's_moment_μB": 2, "moment_on_the_guest_μB": 1.31, "highest_filled_orbital": {"eV": 2.87, "percent_on_the_guest": 32}, "lowest_empty_orbital": {"eV": 4.69, "percent_on_the_guest": 54}}, "-2": {"nearest_atoms_Å": {"N": [2.09, 2.14, 2.15, 2.17]}, "guest_off_its_site_Å": 0.33, "largest_move_of_a_host_atom_Å": 0.65, "the_cell's_moment_μB": 3, "moment_on_the_guest_μB": 2.12, "highest_filled_orbital": {"eV": 2.79, "percent_on_the_guest": 30}, "lowest_empty_orbital": {"eV": 5.04, "percent_on_the_guest": 38}}, "-3": {"nearest_atoms_Å": {"N": [2.12, 2.15, 2.17, 2.23], "B": [2.39]}, "guest_off_its_site_Å": 0.33, "largest_move_of_a_host_atom_Å": 0.79, "the_cell's_moment_μB": 2, "moment_on_the_guest_μB": 1.54, "highest_filled_orbital": {"eV": 3.02, "percent_on_the_guest": 28}, "lowest_empty_orbital": {"eV": 5.19, "percent_on_the_guest": 41}}}}, "DD-RSH-CAM": {"moments_and_shares": "Hirshfeld's and Voronoi's, in our DFT code", "nearest_atoms_of_the_replaced_atom_Å": {"N": [1.85, 1.88, 1.93, 1.93]}, "by_charge": {"+3": {"nearest_atoms_Å": {"N": [1.77, 1.77, 1.89, 1.9]}, "guest_off_its_site_Å": 0.16, "largest_move_of_a_host_atom_Å": 0.49, "the_cell's_moment_μB": 0, "highest_filled_orbital": {"eV": -0.34, "percent_on_the_guest": 0}, "lowest_empty_orbital": {"eV": 4.21, "percent_on_the_guest": 53}}, "+2": {"nearest_atoms_Å": {"N": [1.8, 1.9, 1.97, 1.97]}, "guest_off_its_site_Å": 0.14, "largest_move_of_a_host_atom_Å": 0.58, "the_cell's_moment_μB": 1, "moment_on_the_guest_μB": 0.77, "highest_filled_orbital": {"eV": 1.13, "percent_on_the_guest": 49}, "lowest_empty_orbital": {"eV": 4.29, "percent_on_the_guest": 53}}, "+1": {"nearest_atoms_Å": {"N": [1.92, 1.99, 2.01, 2.03]}, "guest_off_its_site_Å": 0.16, "largest_move_of_a_host_atom_Å": 0.12, "the_cell's_moment_μB": 2, "moment_on_the_guest_μB": 1.53, "highest_filled_orbital": {"eV": 1.25, "percent_on_the_guest": 51}, "lowest_empty_orbital": {"eV": 5.26, "percent_on_the_guest": 48}}, "0": {"nearest_atoms_Å": {"N": [1.99, 2.03, 2.06, 2.1]}, "guest_off_its_site_Å": 0.21, "largest_move_of_a_host_atom_Å": 0.2, "the_cell's_moment_μB": 1, "moment_on_the_guest_μB": 0.85, "highest_filled_orbital": {"eV": 2.82, "percent_on_the_guest": 56}, "lowest_empty_orbital": {"eV": 5.61, "percent_on_the_guest": 34}}, "-1": {"nearest_atoms_Å": {"N": [2.1, 2.11, 2.14, 2.14]}, "guest_off_its_site_Å": 0.3, "largest_move_of_a_host_atom_Å": 0.32, "the_cell's_moment_μB": 4, "moment_on_the_guest_μB": 2.67, "highest_filled_orbital": {"eV": 2.89, "percent_on_the_guest": 34}, "lowest_empty_orbital": {"eV": 5.73, "percent_on_the_guest": 30}}, "-2": {"nearest_atoms_Å": {"N": [2.1, 2.14, 2.17, 2.17]}, "guest_off_its_site_Å": 0.31, "largest_move_of_a_host_atom_Å": 0.66, "the_cell's_moment_μB": 3, "moment_on_the_guest_μB": 2.25, "highest_filled_orbital": {"eV": 3.01, "percent_on_the_guest": 27}, "lowest_empty_orbital": {"eV": 6.12, "percent_on_the_guest": 34}}, "-3": {"nearest_atoms_Å": {"N": [2.12, 2.17, 2.25, 2.27]}, "guest_off_its_site_Å": 0.34, "largest_move_of_a_host_atom_Å": 0.68, "the_cell's_moment_μB": 4, "moment_on_the_guest_μB": 2.77, "highest_filled_orbital": {"eV": 3.38, "percent_on_the_guest": 40}, "lowest_empty_orbital": {"eV": 6.33, "percent_on_the_guest": 28}}}}}, "structure": {"host": {"relaxed_in": "r²SCAN", "relaxed_by": "our DFT code", "cell": {"a": 9.766, "b": 6.092, "c": 7.183, "beta": 132.7}, "sites": [["Al", "2a", 0, 0, 0], ["Al", "2a", 0.0951, 0, 0.6771], ["Al", "2a", 0.5158, 0, 0.004], ["Al", "4b", 0.2637, 0.2519, 0.5113], ["Al", "4b", 0.3422, 0.2447, 0.1726], ["B", "2a", 0.5887, 0, 0.6741], ["N", "2a", 0.3234, 0, 0.0039], ["N", "2a", 0.4203, 0, 0.671], ["N", "2a", 0.7938, 0, 0.9766], ["N", "2a", 0.9055, 0, 0.6749], ["N", "4b", 0.0727, 0.2707, 0.5221], ["N", "4b", 0.1504, 0.2458, 0.1743]], "starting_structure": "an ordered model of a disordered alloy, made by putting other elements into a structure from the Materials Project or the Crystallography Open Database and relaxing it with the learned potential PET-OMat"}, "defect_in_r²SCAN": {"supercell_vectors_Å": [[9.766, 0.0, 0.005], [4.883, -9.137, 0.003], [-0.018, 0.0, -10.558]], "the_16_nearest_atoms_from_the_guest_by_charge_Å": {"+3": [["N", 0.59, 0.12, 1.7], ["N", 0.48, 1.54, -0.82], ["N", 0.58, -1.56, -0.94], ["N", -1.92, -0.05, -0.03], ["N", 2.94, -0.02, -0.05], ["Al", 2.39, 1.52, -0.92], ["Al", 2.51, 0.0, 1.75], ["Al", -2.45, 1.54, -1.0], ["Al", -0.09, 1.63, 2.64], ["Al", -2.52, -0.05, 1.82], ["Al", -0.12, -3.11, -0.02], ["Al", 2.53, -1.57, -0.95], ["Al", -0.13, -1.56, -2.72], ["Al", -0.1, 3.15, 0.04], ["Al", -2.63, -1.61, -0.99], ["B", -0.28, -1.97, 2.81]], "+2": [["N", 0.6, 0.36, 1.67], ["N", 0.54, -1.59, -0.94], ["N", 0.4, 1.61, -1.1], ["N", -2.0, -0.03, 0.02], ["N", 2.88, 0.02, -0.03], ["Al", 2.32, 1.56, -0.94], ["Al", 2.46, 0.07, 1.78], ["Al", 2.48, -1.55, -0.92], ["Al", -2.49, 1.55, -0.91], ["Al", -0.15, -3.08, 0.02], ["Al", -0.15, -1.54, -2.69], ["Al", -2.54, -0.01, 1.84], ["B", -0.19, 1.56, -2.72], ["Al", -0.13, 3.14, 0.02], ["Al", -0.14, 1.71, 2.7], ["Al", -2.65, -1.55, -0.92]], "+1": [["N", 0.52, -1.6, -0.97], ["N", 0.41, -0.1, 1.97], ["N", 0.33, 1.67, -1.12], ["N", -2.06, 0.01, -0.01], ["N", 2.74, 0.06, 0.0], ["Al", 2.24, 1.6, -0.95], ["Al", 2.34, 0.02, 1.83], ["Al", 2.42, -1.53, -0.93], ["Al", -0.19, -3.05, 0.0], ["Al", -0.18, -1.51, -2.69], ["B", -0.21, -1.53, 2.69], ["Al", -2.54, 1.57, -0.92], ["Al", -0.17, 1.59, 2.7], ["B", -0.23, 1.59, -2.7], ["Al", -2.6, 0.04, 1.79], ["Al", -0.18, 3.17, 0.0]], "0, not settled": [["N", 0.52, -1.64, -1.01], ["N", 0.36, -0.2, 2.0], ["N", 0.27, 1.65, -1.23], ["N", -2.1, -0.01, -0.03], ["N", 2.73, 0.0, -0.04], ["Al", 2.16, 1.55, -0.95], ["Al", 2.26, 0.0, 1.78], ["Al", 2.38, -1.57, -0.97], ["Al", -0.19, 1.54, 2.63], ["Al", -0.21, -3.05, -0.05], ["B", -0.26, -1.55, 2.66], ["Al", -0.2, 3.09, -0.05], ["Al", -0.21, -1.54, -2.7], ["Al", -2.57, 1.53, -0.95], ["Al", -2.62, 0.01, 1.75], ["B", -0.27, 1.56, -2.73]], "-1, not settled": [["N", 0.35, -0.3, 1.99], ["N", 0.46, -1.7, -1.11], ["N", 0.26, 1.59, -1.38], ["N", -2.14, -0.09, -0.11], ["N", 2.7, -0.07, -0.11], ["Al", 2.12, 1.48, -1.02], ["Al", 2.23, -0.06, 1.72], ["Al", -0.2, 1.48, 2.45], ["Al", -0.21, 2.92, -0.07], ["Al", 2.31, -1.64, -1.04], ["B", -0.28, -1.62, 2.6], ["Al", -0.24, -3.11, -0.13], ["Al", -2.64, -0.05, 1.66], ["Al", -2.59, 1.45, -1.02], ["B", -0.29, 1.49, -2.82], ["Al", -0.24, -1.6, -2.78]], "-2": [["N", 0.36, -0.47, 2.03], ["N", -2.14, -0.18, -0.1], ["N", 0.3, 1.54, -1.51], ["N", 0.49, -1.83, -1.09], ["N", 2.71, -0.14, -0.12], ["Al", -0.15, 1.37, 2.41], ["Al", 2.14, 1.42, -1.06], ["Al", 2.21, -0.15, 1.72], ["Al", -0.17, 2.82, -0.09], ["B", -0.39, 0.99, -2.64], ["Al", 2.31, -1.72, -1.02], ["Al", -2.61, 1.35, -0.99], ["Al", -2.61, -0.16, 1.68], ["B", -0.24, -1.73, 2.61], ["Al", -0.2, -3.18, -0.1], ["Al", -0.22, -1.76, -2.74]]}}}, "notes": {"on all the methods": ["Charges from +3 to −3 were calculated, in a supercell of 96 atoms whose images lie 9.8 Å apart. There, at one mean-value k-point, away from Γ, VASP relaxed 208 defect structures with PBEsol, and then, with r²SCAN, the best at each charge that the defect held. A relaxation stops, often at its first step in the second functional, once it is predicted to gain under 4 meV more in the first or 8 meV in the second (16 after its first step), and that gain is counted. One that runs out of steps may have up to 50 meV left. The size correction (after Kumagai and Oba) uses a static permittivity of 8.9 to 9.6 by axis. Of the structures in PBEsol, 68 began from random distortions on the reported site, at charges of +3, +2, +1, 0, −1, −2 and −3. Where PBEsol left other forms near the best there, the lowest few were relaxed in r²SCAN too. Last, six in PBEsol began from the best structure of a nearby charge. That stage, with its finds carried to nearby charges, lowered the first supercell's own state by 0.25 eV at −2 and 0.57 eV at −3. Each of three sites of Al had its own search through the charges. The numbers here are for the site Al5, on which the defect costs least in r²SCAN, to within 0.05 eV, at a charge of 0. Of the five sites that Al has, only three were calculated.", "The levels on the other sites are only for information, and are from r²SCAN's energies in the first supercell, counted from HSE06's valence-band top.", "Only the nearest neighbours are listed, so longer bonds may be left out.", "An element's sites are numbered in the order in which the structure lists them.", "Every value leaves out spin–orbit coupling, which in r²SCAN hardly changes the host's gap.", "The host was relaxed with its symmetry kept. On a coarser k-mesh that both codes took, VASP's gap with the supercell's PAW files differs from our DFT code's in HSE06 by −0.005 eV (−0.1%), and in DD-RSH-CAM by −0.019 eV (−0.3%).", "DD-RSH-CAM's share of exact exchange comes from the electronic permittivity in r²SCAN, and wasn't made self-consistent. Fitted to the screening in the random-phase approximation on r²SCAN's bands, its inverse range is 1.45 Å⁻¹.", "The search can still miss a lower structure. In 91 settled defects of a random sample, twelve further random starting structures at each charge that they held lowered the least energy at some Fermi level by over 0.1 eV in 11, in r²SCAN's first supercell. The median of those falls was 0.4 eV (17% of the gap), and the largest 1.9 eV. Counting unstable charges too, 27 of 424 states fell by over 0.1 eV. This record's values include no such further random structures.", "At a charge of −2, the stage with random starts replaced the search's earlier state, for a gain of under 0.5 eV. That earlier state didn't go on to any larger supercell or hybrid, where it could be the lower. ", "To scale any error here, 0.1 eV is 2% of this crystal's gap in HSE06. The tests and other runs of ours that the methods' notes cite mostly used earlier builds of the programs."], "on r²SCAN": ["Aligned by the mean electrostatic potential, HSE06's valence-band top lies 0.65 eV below r²SCAN's, and its conduction-band bottom 0.08 eV above r²SCAN's, whose gap is 4.35 eV with the supercell's settings. Unless it is said below, a deep level stays put while those edges move, so its depth changes by that edge's shift.", "With r²SCAN, VASP also relaxed the states that are stable or nearly so in a larger supercell, of 240 atoms whose images lie 14.4 Å apart, and corrected them likewise. That changed their energies by −0.11 eV at +3, −0.09 eV at +2, −0.03 eV at +1, −0.02 eV at 0, −0.01 eV at −1, +0.07 eV at −2 and +0.10 eV at −3. The results include those changes, while the structures and the relaxation that follows a capture are the first cell's. Any other charge takes the change of the nearest one that was repeated. Counting from the valence-band top, the first cell alone gave (+3/+2) at 1.75 eV; (+2/+1) at 2.22 eV; (+1/0) at 3.42 eV; (0/−1) at 3.93 eV; (−1/−2) at 4.13 eV; (−2/−3) at 5.06 eV.", "At a charge of +3, it has 4 N at 1.80 to 1.93 Å, where Al had 4 N at 1.85 to 1.93 Å. At a charge of +2, with one unpaired electron and 85% of the atoms' spin on one Mo, it has 4 N at 1.81 to 2.00 Å, where Al had 4 N at 1.85 to 1.93 Å. At a charge of +1, with two unpaired electrons and 89% of the atoms' spin on one Mo, it has 4 N at 1.95 to 2.06 Å, where Al had 4 N at 1.85 to 1.93 Å. At a charge of 0, with one unpaired electron and 88% of the atoms' spin on one Mo, it has 4 N at 1.99 to 2.10 Å, where Al had 4 N at 1.85 to 1.93 Å. At a charge of −1, with two unpaired electrons and 84% of the atoms' spin on one Mo, it has 4 N at 2.05 to 2.15 Å, where Al had 4 N at 1.85 to 1.93 Å, and lies 0.3 Å off the site.", "These energies put the crystal 135 meV per atom above its competing phases of other formulas, so it is taken as level with them, which narrows the chemical potentials' range or fixes them.", "Of that relaxation, 0.22 eV is the correction for the cell's size, mostly for the ions' polarisation beyond it. The motion and its forces are only those within the cell. By the forces that set off that motion, the phonons' mean energy is 84 meV. That makes the band 0.58 eV wide at half its height in the cold, and 0.61 eV at 300 K. The two states' parabolas cross 1.5 eV up, which is the classical barrier to capture without light. Any error in HSE06's gap passes into these energies. Stiff modes rule the phonons' mean energy, and far softer ones the atoms' motion, so that Huang–Rhys factor can't be trusted. This isn't the light of a transition within Mo's own d or f shells, which wasn't calculated. The electron is taken from its band's edge, though by this method it first traps itself in this crystal, by perhaps 0.32 eV, which would lower the zero-phonon line by as much. In our tests of an earlier version of this method in GaN, emission peaks were 0.15 to 0.9 eV too low, or 4 to 26% of its gap.", "Where Mo has a partly filled d or f shell, its levels are less sure, since r²SCAN misplaces such a shell. The spin isn't settled, since in the first supercell, with three unpaired electrons the charge of 0 lies only about 0.08 eV higher than with one; and with four unpaired electrons the charge of −1 lies only about 0.06 eV higher than with two.", "N₂ is taken as no richer than at 1000 K and 1 bar, and all else is at 0 K. With the Fermi level less than 1.50 eV above the valence-band top its energy is below zero, so it would form until it had pushed the Fermi level back. No growth is in equilibrium with so unstable a crystal. ", "The size correction reaches 2.0 eV in the first supercell, so the energy at a charge of +3 is less sure. Its structure at a charge of −2 isn't described here, and may differ by bonds that are broken or made. HSE06 often makes so wide a gap too narrow, by a few tenths of an eV or, in the widest, by over 2 eV, so levels may lie further from one edge or both than is given, and one just inside the true gap may be missed. The edges' error also passes into the formation energies of charged states, and of those with a shallow or localised carrier.", "The search was cut short on the side of more negative charges, so one that isn't counted may be stable near the conduction band.", "The chemical potentials rest on energies at 0 K in r²SCAN, by our DFT code, of the elements, the host and any competing phases, each relaxed within its symmetry and searched for lower magnetic states in small cells. Those phases were picked from lists of known and predicted crystals by earlier calculations and learned potentials' estimates, so one may have been missed. Unmeasured cells that seem to be only the host with a little of the guest weren't counted.", "The potentials depend on a compound of which our lists have no measured structure. If it isn't really so stable, the defect would usually cost less."], "on HSE06": ["Our DFT code then relaxed the perfect cell and twelve of the defect's structures in HSE06, on the same lattice. The perfect cell's atoms moved by up to 0.01 Å, which gained 0.01 eV, and the defect's structures were given the same moves beforehand. The valence-band top and the gap of 5.04 eV are HSE06's by our DFT code for the crystal's own cell, whose atoms were relaxed likewise, but on a k-mesh and with its symmetry kept. That narrowed the gap by 0.04 eV.", "At each structure's end our DFT code searched for a lower electronic state, with the net spin free. The atoms were held in that search, so it can miss a state that is lower only once they have moved. For the states that count it found none more than 0.03 eV lower.", "At a charge of −1 the defect was also relaxed from the structure and spin that it has in DD-RSH-CAM, which gave no clearly lower state that it holds tightly. At a charge of −3 the defect was also relaxed from the structure and spin that it has in DD-RSH-CAM, which gave no clearly lower state that it holds tightly.", "With r²SCAN, VASP also relaxed the states that are stable or nearly so in a larger supercell, of 240 atoms whose images lie 14.4 Å apart, and corrected them likewise. That changed their energies by −0.11 eV at +3, −0.09 eV at +2, −0.03 eV at +1, −0.02 eV at 0, −0.01 eV at −1, +0.07 eV at −2 and +0.10 eV at −3. HSE06 wasn't run in that cell, and its energies at those charges are given the same changes. Any other charge takes the change of the nearest one that was repeated.", "As the Fermi level rises through the gap, the defect's charge goes from +3 to +2, then +1, then 0, then −1, then −2, then −3. (+3/+2) lies 1.51 eV above the valence-band top and 3.54 eV below the conduction-band bottom. (+2/+1) lies 2.12 eV above the valence-band top and 2.92 eV below the conduction-band bottom. (+1/0) lies 3.25 eV above the valence-band top and 1.79 eV below the conduction-band bottom. (0/−1) lies 3.86 eV above the valence-band top and 1.19 eV below the conduction-band bottom. (−1/−2) lies 4.03 eV above the valence-band top and 1.01 eV below the conduction-band bottom. (−2/−3) lies 4.99 eV above the valence-band top and 0.05 eV below the conduction-band bottom.", "At a charge of +3, it has 4 N at 1.79 to 1.90 Å, where Al had 4 N at 1.85 to 1.93 Å. At a charge of +2, with one unpaired electron and 73% of the atoms' spin on one Mo, it has 4 N at 1.80 to 1.98 Å, where Al had 4 N at 1.85 to 1.93 Å. At a charge of +1, with two unpaired electrons and 74% of the atoms' spin on one Mo, it has 4 N at 1.92 to 2.04 Å, where Al had 4 N at 1.85 to 1.93 Å. At a charge of 0, with one unpaired electron and 77% of the atoms' spin on one Mo, it has 4 N at 1.99 to 2.10 Å, where Al had 4 N at 1.85 to 1.93 Å. At a charge of −1, with two unpaired electrons and 65% of the atoms' spin on one Mo, it has 4 N at 2.03 to 2.13 Å, where Al had 4 N at 1.85 to 1.93 Å, and lies 0.3 Å off the site.", "The defect's own relaxation in HSE06 gained 0.04 eV at +3, 0.05 eV at +2, 0.04 eV at +1, 0.01 eV at 0, 0.02 eV at −1, 0.01 eV at −2 and 0.02 eV at −3.", "At a charge of +2 the defect can capture an electron from the conduction-band bottom, which frees 2.92 eV. The atoms then move, by 3.3 amu^½ Å in mass-weighted distance, and give 0.79 eV to phonons, so the emission peaks at 2.13 eV. Of that relaxation, 0.22 eV is the correction for the cell's size, mostly for the ions' polarisation beyond it. The motion and its forces are only those within the cell. By the forces that set off that motion, the phonons' mean energy is 93 meV. That makes the band 0.64 eV wide at half its height in the cold, and 0.66 eV at 300 K. The two states' parabolas cross 1.4 eV up, which is the classical barrier to capture without light. Any error in HSE06's gap passes into these energies. Stiff modes rule the phonons' mean energy, and far softer ones the atoms' motion, so that Huang–Rhys factor can't be trusted. This isn't the light of a transition within Mo's own d or f shells, which wasn't calculated. This hybrid's light, as it's calculated here, wasn't checked against measurement.", "Where Mo has a partly filled d or f shell, its levels are less sure, since its starting structures and spins come from semilocal functionals, and a hybrid too can misplace such a shell. That near the conduction-band bottom, and at so high a charge, (−2/−3) may not lie in the gap at all, given the error of the correction for the cell's size. The search stops at a charge of −3, though the defect may have room for more electrons. So a level may be missing where the Fermi level is high.", "The charge −1 is stable by only 0.09 eV, which is within this method's error, so it may not be stable at all. In the study in r²SCAN, the last electron at a charge of −3 is bound hardly more deeply, if at all, than one that traps itself in the perfect crystal, which gains perhaps 0.32 eV with its self-interaction avoided. So it may belong or pass to the host, and that charge may not be stable. HSE06 often makes so wide a gap too narrow, by a few tenths of an eV or, in the widest, by over 2 eV, so levels may lie further from one edge or both than is given, and one just inside the true gap may be missed."], "on DD-RSH-CAM": ["Our DFT code then relaxed the perfect cell and ten of the defect's structures in DD-RSH-CAM, on the same lattice. The perfect cell's atoms hardly moved. The valence-band top and the gap of 5.89 eV are DD-RSH-CAM's by our DFT code for the crystal's own cell, whose atoms were relaxed likewise, but on a k-mesh and with its symmetry kept. That hardly changed the gap. DD-RSH-CAM's share of exact exchange falls from 100% at short range to 23% at long range, which is the inverse of the crystal's electronic permittivity, and is half way between at 0.3 Å.", "At each structure's end our DFT code searched for a lower electronic state, with the net spin free. The atoms were held in that search, so it can miss a state that is lower only once they have moved. For the states that count it found none more than 0.03 eV lower.", "With r²SCAN, VASP also relaxed the states that are stable or nearly so in a larger supercell, of 240 atoms whose images lie 14.4 Å apart, and corrected them likewise. That changed their energies by −0.11 eV at +3, −0.09 eV at +2, −0.03 eV at +1, −0.02 eV at 0, −0.01 eV at −1, +0.07 eV at −2 and +0.10 eV at −3. DD-RSH-CAM wasn't run in that cell, and its energies at those charges are given the same changes. Any other charge takes the change of the nearest one that was repeated.", "As the Fermi level rises through the gap, the defect's charge goes from +3 to +2, then +1, then 0, then −1, then −2, then −3. (+3/+2) lies 1.98 eV above the valence-band top and 3.92 eV below the conduction-band bottom. (+2/+1) lies 2.62 eV above the valence-band top and 3.27 eV below the conduction-band bottom. (+1/0) lies 3.88 eV above the valence-band top and 2.02 eV below the conduction-band bottom. (0/−1) lies 4.25 eV above the valence-band top and 1.64 eV below the conduction-band bottom. (−1/−2) lies 4.61 eV above the valence-band top and 1.28 eV below the conduction-band bottom. (−2/−3) lies 5.71 eV above the valence-band top and 0.19 eV below the conduction-band bottom.", "Counting from the valence-band top, the study from r²SCAN's energies, in HSE06's gap of 5.1 eV, has (+3/+2) at 1.77 eV; (+2/+1) at 2.28 eV; (+1/0) at 3.43 eV; (0/−1) at 3.94 eV; (−1/−2) at 4.21 eV.", "At a charge of +3, it has 4 N at 1.77 to 1.90 Å, where Al had 4 N at 1.85 to 1.93 Å. At a charge of +2, with one unpaired electron and 76% of the atoms' spin on one Mo, it has 4 N at 1.80 to 1.97 Å, where Al had 4 N at 1.85 to 1.93 Å. At a charge of +1, with two unpaired electrons and 77% of the atoms' spin on one Mo, it has 4 N at 1.92 to 2.03 Å, where Al had 4 N at 1.85 to 1.93 Å. At a charge of 0, with one unpaired electron and 80% of the atoms' spin on one Mo, it has 4 N at 1.99 to 2.10 Å, where Al had 4 N at 1.85 to 1.93 Å. At a charge of −1, with four unpaired electrons and 67% of the atoms' spin on one Mo, it has 4 N at 2.10 to 2.14 Å, where Al had 4 N at 1.85 to 1.93 Å, and lies 0.3 Å off the site.", "The defect's own relaxation in DD-RSH-CAM gained 0.08 eV at +3, 0.07 eV at +2, 0.05 eV at +1, 0.02 eV at 0, 0.01 eV at −1, 0.02 eV at −2 and 0.03 eV at −3.", "At a charge of +2 the defect can capture an electron from the conduction-band bottom, which frees 3.27 eV. The atoms then move, by 3.3 amu^½ Å in mass-weighted distance, and give 0.71 eV to phonons, so the emission peaks at 2.56 eV. Of that relaxation, 0.22 eV is the correction for the cell's size, mostly for the ions' polarisation beyond it. The motion and its forces are only those within the cell. By the forces that set off that motion, the phonons' mean energy is 104 meV. That makes the band 0.64 eV wide at half its height in the cold, and 0.65 eV at 300 K. The two states' parabolas cross 2.3 eV up, which is the classical barrier to capture without light. Any error in DD-RSH-CAM's gap passes into these energies. Stiff modes rule the phonons' mean energy, and far softer ones the atoms' motion, so that Huang–Rhys factor can't be trusted. This isn't the light of a transition within Mo's own d or f shells, which wasn't calculated. This hybrid's light, as it's calculated here, wasn't checked against measurement.", "Where Mo has a partly filled d or f shell, its levels are less sure, since its starting structures and spins come from semilocal functionals, and a hybrid too can misplace such a shell. That near the conduction-band bottom, and at so high a charge, (−2/−3) may not lie in the gap at all, given the error of the correction for the cell's size. The search stops at a charge of −3, though the defect may have room for more electrons. So a level may be missing where the Fermi level is high.", "In the study in r²SCAN, the last electron at a charge of −3 is bound hardly more deeply, if at all, than one that traps itself in the perfect crystal, which gains perhaps 0.32 eV with its self-interaction avoided. So it may belong or pass to the host, and that charge may not be stable."]}, "run_times": ["HSE06 single point, with a search for lower states, in our DFT code, 2 runs (96 atoms): 156 to 328 s each on 8 vCPUs (AMD EPYC, Intel Xeon).", "HSE06 relaxation, with a search for lower states, in our DFT code, 13 runs (96 atoms): 151 to 3,180 s each on 8 vCPUs (AMD EPYC, Intel Xeon).", "HSE06 band edges of the host in our DFT code (16 atoms): 18 s on 16 vCPUs (AMD EPYC).", "HSE06 relaxation of the host's own cell in our DFT code (16 atoms): 50 s on 8 vCPUs (AMD EPYC).", "HSE06 band edges of the host in our DFT code (16 atoms): 128 s on 8 vCPUs (Intel Xeon).", "DD-RSH-CAM single point, with a search for lower states, in our DFT code, 2 runs (96 atoms): 243 to 716 s each on 8 vCPUs (AMD EPYC, Intel Xeon).", "DD-RSH-CAM relaxation, with a search for lower states, in our DFT code, 11 runs (96 atoms): 151 to 3,254 s each on 8 vCPUs (AMD EPYC, Intel Xeon).", "DD-RSH-CAM band edges of the host in our DFT code (16 atoms): 27 s on 16 vCPUs (AMD EPYC).", "DD-RSH-CAM relaxation of the host's own cell in our DFT code (16 atoms): 93 s on 8 vCPUs (AMD EPYC).", "DD-RSH-CAM band edges of the host in our DFT code (16 atoms): 83 s on 8 vCPUs (AMD EPYC).", "HSE06 single point of a reference in our DFT code, 2 runs (1 atoms): 12 to 58 s each on 8 vCPUs (AMD EPYC, Intel Xeon).", "r²SCAN single point, with a search for lower states, in our DFT code, 7 runs (96 atoms): 30 to 264 s each on 8 vCPUs (AMD EPYC, Intel Xeon).", "r²SCAN single point of a reference in our DFT code, 2 runs (1 atoms): 3 to 13 s each on 8 vCPUs (AMD EPYC, Intel Xeon).", "G₀W₀ of the host in our DFT code (16 atoms): 20 s on 16 vCPUs (AMD EPYC).", "G₀W₀ of a doped supercell in our DFT code (96 atoms): 100 s on 16 vCPUs (AMD EPYC)."]}